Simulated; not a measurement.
{"material": "amorphous SiO₂/largely crystalline HfO₂ with an oxide layer of 75% Al and 25% Ge", "family": "dipole layers between amorphous silica and largely crystalline hafnia", "design": {"dopant": "Ge", "codopant": "Al", "share": 75}, "added_cations_1e14_per_cm2": {"Al": 5.44, "Ge": 1.81}, "method": "Learned potentials made this structure. NEP89 quenched the two films, and PET-MAD relaxed them, and then, with every mass set to 25 u, melted the middle of the stack at 5000 K, held it at 3200 K for 4.5 ps, cooled it to 1400 K in 9 ps and then to 100 K, and relaxed it. r²SCAN at 500 eV (PAW, Γ point, dipole correction) then relaxed it for up to 12 steps, towards 0.12 eV/Å. Atoms tagged 0 stayed where the potentials put them, and those tagged 2 moved as one body. The undoped stacks' and crystalline oxides' values were calculated beforehand in the DFT code, with the same PAW files. A threshold shift is the vacuum step of a blank, which is the same stack with a layer of HfO₂, less this stack's.", "check_against_measurements": "This method missed its check: for six elements, differences between mean shifts were 0.32 V off, where 0.25 was allowed and predicting no change gives 0.44. That supports a large change's direction, and not its size. The other quantities are unchecked. Measured with Al alone, in other stacks: +40 mV for each 10¹⁴/cm² (Suarez-Segovia et al., IEEE Electron Device Letters), and +0.12 V for 0.56 nm of its oxide (Zheng et al., IEEE Transactions on Electron Devices, 2022). No measured shift was compared for Ge.", "limits": "There is no silicon channel, gate metal or fixed charge, and the layer was put at the interface by hand. The potentials have no explicit long-range electrostatics. PET-MAD's energies favour large dipoles more than r²SCAN's do, so it probably exaggerates differences between layers. The slab's free faces can set its gap. The melt's height is fixed by an assumed volume for each oxide, which the added thickness mostly repeats.", "note": "This is one small glass. Its step scatters from glass to glass by 0.6 to 1.2 V, depending on the layer, so only the mean of many is a prediction. A state's shares are as the DFT code divides it among the atoms, and another division would give other shares.", "zero_of_the_shifts": "The blank only adds HfO₂ to HfO₂, which should shift nothing, yet its vacuum step lies 0.26 ± 0.05 V from that of the stack with no layer, for an unknown cause. So the zero of these shifts is unsure by about that much, and those from the blank were mostly more negative than the measured ones.", "threshold_shift_of_all_cells_V": {"mean": 0.224, "standard_error": 0.083, "cells": 125, "mean_from_the_stack_with_no_layer": 0.476}, "r2SCAN": {"vacuum_step_hafnia_less_silica_eV": -1.604, "slab_gap_eV": 4.116, "highest_filled_state_shares": {"O": 0.95, "Si": 0.0, "Hf": 0.04, "Ge": 0.0, "Al": 0.01}, "lowest_empty_state_shares": {"O": 0.43, "Si": 0.0, "Hf": 0.57, "Ge": 0.0, "Al": 0.0}, "threshold_shift_V": -0.226, "largest_force_left_eV_per_angstrom": 0.295, "dopants": {"Al": {"effective_coordination_number": 4.4, "oxygen_bond_angstrom": 1.841, "share_of_its_oxygens_on_Si": 0.26, "share_of_its_oxygens_on_Hf": 0.83}, "Ge": {"effective_coordination_number": 3.97, "oxygen_bond_angstrom": 1.745, "share_of_its_oxygens_on_Si": 0.38, "share_of_its_oxygens_on_Hf": 0.5}}, "Si_O_Si_bridges": 42, "oxygens_on_one_Si": 12, "O_O_bonds": 0}, "structure_from_the_learned_potentials": {"cell_angstrom": [10.5, 10.5, 28.0], "elements": "O O Si O O Si O O O O Si Si O Si O O Si Si Si O Si O O O Si Si O O O O Si Si O O O O Si O O O O O Si O Si Si O Si O O O O Si O O O O O O O O Si O Si Si Si O O Si O O O O O Hf O O O O O O Hf Hf Hf Hf O Hf Hf O O O O O O O Hf O Hf O O O O O O Hf O Hf Hf O O Hf O Hf O O O O O Hf Hf Hf O O Hf O O O Hf O O O Hf Hf O O Hf O O O O Hf Hf O O O O O Ge Al Al O O Al O O O Ge O O O Al Al Al O O", "tags": "100111001101111001110010100101000110100000010100001100010110011111110101211221212111122111112222212112211222112221221111111122221112212212112222111111111111111111111", "positions_angstrom": [[1.328, 5.04, 11.792], [4.109, 6.675, 7.162], [1.584, 4.051, 7.685], [9.014, 9.776, 11.812], [6.941, 5.522, 11.334], [1.268, 3.779, 10.787], [2.352, 7.379, 5.408], [8.678, 5.124, 7.302], [4.446, 1.589, 10.034], [8.688, 3.283, 9.348], [1.629, 8.667, 6.129], [0.514, 5.196, 13.163], [1.042, 10.456, 11.966], [1.681, 8.938, 9.281], [6.398, 10.014, 12.189], [1.655, 8.47, 7.755], [7.398, 9.168, 8.218], [4.122, 8.243, 10.608], [7.631, 10.399, 11.218], [10.271, 2.398, 16.774], [3.836, 0.393, 5.987], [2.869, 3.189, 7.217], [4.947, 6.887, 10.449], [0.127, 3.354, 7.521], [5.289, 2.674, 16.582], [7.943, 5.652, 5.938], [7.91, 9.407, 5.118], [0.216, 8.921, 9.943], [6.96, 10.434, 7.298], [2.608, 7.937, 10.149], [5.672, 6.67, 7.582], [6.789, 10.482, 5.677], [5.194, 10.15, 5.437], [2.278, 10.463, 9.371], [4.36, 0.319, 13.719], [5.534, 3.272, 6.343], [10.364, 10.136, 10.956], [0.074, 8.82, 5.641], [6.182, 8.06, 8.277], [6.534, 6.389, 6.25], [7.602, 4.289, 5.066], [2.514, 9.981, 5.735], [3.943, 3.288, 5.987], [4.629, 9.532, 9.738], [9.007, 8.393, 5.844], [5.143, 9.555, 13.124], [3.984, 0.674, 7.592], [2.973, 6.073, 6.156], [8.116, 2.613, 6.968], [3.692, 1.853, 5.233], [10.355, 3.062, 11.22], [1.543, 4.322, 9.296], [9.042, 3.619, 7.816], [3.614, 4.779, 5.333], [7.008, 1.477, 5.033], [2.496, 2.798, 11.107], [8.846, 6.849, 5.291], [6.948, 5.149, 14.416], [7.876, 1.543, 11.165], [8.65, 8.45, 7.442], [5.913, 5.393, 8.55], [3.847, 0.352, 9.172], [10.004, 0.886, 9.943], [9.197, 2.204, 10.436], [4.11, 2.844, 11.015], [5.737, 5.48, 10.23], [7.664, 7.674, 16.353], [4.757, 4.206, 10.474], [7.038, 2.917, 5.802], [7.537, 9.738, 9.726], [1.665, 5.462, 6.907], [2.133, 7.344, 16.23], [0.461, 5.991, 22.961], [5.004, 7.257, 17.152], [1.014, 9.252, 16.187], [8.101, 7.732, 20.952], [5.381, 0.737, 21.147], [4.029, 6.265, 14.939], [8.146, 2.48, 22.907], [9.94, 10.266, 16.972], [0.456, 2.491, 22.966], [0.92, 7.642, 19.165], [10.44, 0.746, 18.668], [0.322, 6.117, 15.845], [8.431, 7.762, 18.401], [0.454, 9.493, 22.967], [6.854, 4.231, 22.534], [3.488, 5.9, 17.356], [9.654, 9.294, 19.379], [9.768, 2.509, 19.361], [4.494, 9.623, 19.248], [7.884, 10.087, 14.912], [8.102, 4.229, 20.949], [8.146, 9.477, 22.913], [5.381, 4.236, 21.144], [1.603, 7.742, 22.538], [0.131, 0.739, 21.15], [9.893, 4.037, 18.008], [2.851, 7.748, 20.951], [7.929, 4.006, 18.101], [1.312, 6.407, 13.954], [8.101, 0.728, 20.954], [5.381, 7.74, 21.146], [5.002, 1.277, 17.464], [3.139, 0.276, 18.128], [0.129, 7.741, 21.151], [4.266, 2.487, 21.433], [6.852, 7.732, 22.537], [2.034, 9.052, 14.255], [5.852, 2.49, 19.534], [1.601, 0.741, 22.541], [8.151, 5.976, 22.907], [9.517, 2.486, 21.436], [9.174, 4.999, 16.165], [5.705, 2.485, 22.961], [2.897, 9.493, 22.912], [10.096, 8.103, 14.945], [1.739, 1.529, 18.599], [6.337, 4.423, 19.114], [8.62, 1.059, 15.986], [5.905, 6.935, 15.253], [9.784, 6.174, 19.287], [2.072, 1.779, 13.925], [6.375, 0.578, 19.035], [2.852, 4.239, 20.948], [2.902, 5.992, 22.902], [2.899, 2.494, 22.91], [9.519, 5.985, 21.435], [7.032, 6.432, 18.846], [1.186, 4.891, 17.113], [1.59, 9.39, 18.394], [9.515, 9.488, 21.439], [6.85, 0.732, 22.538], [6.836, 8.989, 18.784], [5.708, 5.985, 22.958], [4.269, 5.988, 21.43], [4.678, 5.979, 19.284], [0.131, 4.236, 21.15], [4.219, 2.741, 15.372], [7.901, 0.942, 17.894], [1.606, 4.239, 22.536], [4.264, 9.489, 21.437], [5.704, 9.484, 22.965], [2.852, 0.746, 20.955], [10.371, 7.584, 17.365], [8.952, 2.64, 14.647], [2.6, 10.467, 16.321], [8.407, 8.44, 14.874], [2.697, 7.412, 14.507], [5.6, 7.616, 18.9], [2.314, 6.437, 18.758], [4.987, 4.112, 17.403], [7.74, 5.856, 12.884], [6.821, 2.668, 15.99], [4.145, 8.658, 12.185], [5.356, 8.61, 14.421], [3.81, 1.951, 13.887], [7.528, 7.473, 13.672], [0.689, 4.099, 14.362], [9.448, 5.514, 12.991], [1.425, 0.102, 13.616], [0.303, 2.447, 14.904], [7.945, 3.962, 15.304], [0.128, 0.601, 14.76], [4.618, 2.73, 12.558]]}, "structure_after_r2SCAN": {"cell_angstrom": [10.5, 10.5, 28.0], "elements": "O O Si O O Si O O O O Si Si O Si O O Si Si Si O Si O O O Si Si O O O O Si Si O O O O Si O O O O O Si O Si Si O Si O O O O Si O O O O O O O O Si O Si Si Si O O Si O O O O O Hf O O O O O O Hf Hf Hf Hf O Hf Hf O O O O O O O Hf O Hf O O O O O O Hf O Hf Hf O O Hf O Hf O O O O O Hf Hf Hf O O Hf O O O Hf O O O Hf Hf O O Hf O O O O Hf Hf O O O O O Ge Al Al O O Al O O O Ge O O O Al Al Al O O", "tags": "100111001101111001110010100101000110100000010100001100010110011111110101211221212111122111112222212112211222112221221111111122221112212212112222111111111111111111111", "positions_angstrom": [[1.309, 5.101, 11.606], [4.109, 6.675, 7.162], [1.584, 4.051, 7.685], [8.984, 9.858, 11.78], [6.854, 5.499, 11.324], [1.26, 3.744, 10.752], [2.352, 7.379, 5.408], [8.678, 5.124, 7.302], [4.426, 1.59, 10.034], [8.673, 3.361, 9.354], [1.629, 8.667, 6.129], [0.471, 5.426, 12.91], [1.019, 10.595, 11.804], [1.641, 8.965, 9.272], [6.306, 10.144, 12.094], [1.655, 8.47, 7.755], [7.398, 9.168, 8.218], [4.066, 8.244, 10.624], [7.593, 10.463, 11.182], [10.347, 2.599, 16.57], [3.836, 0.393, 5.987], [2.869, 3.189, 7.217], [4.879, 6.891, 10.422], [0.127, 3.354, 7.521], [5.249, 2.716, 16.44], [7.943, 5.652, 5.938], [7.91, 9.407, 5.118], [0.156, 8.967, 9.888], [6.96, 10.434, 7.298], [2.535, 7.977, 10.193], [5.672, 6.67, 7.582], [6.789, 10.482, 5.677], [5.194, 10.15, 5.437], [2.252, 10.484, 9.332], [4.095, 0.438, 13.401], [5.534, 3.272, 6.343], [10.307, 10.204, 10.871], [0.074, 8.82, 5.641], [6.182, 8.06, 8.277], [6.534, 6.389, 6.25], [7.602, 4.289, 5.066], [2.514, 9.981, 5.735], [3.943, 3.288, 5.987], [4.585, 9.527, 9.758], [9.007, 8.393, 5.844], [5.07, 9.709, 13.052], [3.984, 0.674, 7.592], [2.973, 6.073, 6.156], [8.116, 2.613, 6.968], [3.692, 1.853, 5.233], [10.35, 3.042, 11.215], [1.576, 4.272, 9.276], [9.042, 3.619, 7.816], [3.614, 4.779, 5.333], [7.008, 1.477, 5.033], [2.48, 2.779, 11.129], [8.846, 6.849, 5.291], [6.934, 5.323, 14.444], [7.839, 1.606, 11.139], [8.65, 8.45, 7.442], [5.913, 5.393, 8.55], [3.827, 0.353, 9.169], [9.912, 0.931, 9.84], [9.162, 2.248, 10.411], [4.092, 2.869, 10.979], [5.674, 5.484, 10.211], [7.663, 7.888, 16.143], [4.658, 4.23, 10.375], [7.038, 2.917, 5.802], [7.523, 9.759, 9.712], [1.665, 5.462, 6.907], [2.221, 7.41, 15.901], [0.393, 6.132, 22.665], [4.902, 7.311, 16.879], [1.064, 9.301, 16.002], [8.033, 7.873, 20.656], [5.313, 0.878, 20.851], [4.1, 6.593, 14.288], [8.078, 2.622, 22.611], [10.034, 10.442, 16.607], [0.388, 2.632, 22.67], [0.863, 7.818, 18.922], [10.413, 0.971, 18.305], [0.419, 6.258, 15.531], [8.367, 7.927, 18.103], [0.386, 9.635, 22.672], [6.785, 4.373, 22.238], [3.358, 5.948, 17.229], [9.609, 9.448, 19.073], [9.701, 2.717, 19.073], [4.361, 9.467, 18.976], [7.92, 10.222, 14.609], [8.033, 4.371, 20.653], [8.078, 9.618, 22.617], [5.312, 4.378, 20.848], [1.535, 7.883, 22.242], [0.063, 0.88, 20.854], [9.933, 4.278, 17.756], [2.783, 7.889, 20.656], [7.852, 4.216, 17.553], [1.295, 6.664, 13.595], [8.033, 0.87, 20.658], [5.312, 7.881, 20.85], [5.026, 1.357, 17.394], [3.147, 0.349, 17.928], [0.061, 7.883, 20.856], [4.197, 2.628, 21.137], [6.784, 7.873, 22.241], [1.924, 9.276, 14.07], [6.131, 2.676, 19.295], [1.533, 0.883, 22.246], [8.082, 6.117, 22.611], [9.448, 2.627, 21.14], [9.282, 5.265, 16.007], [5.636, 2.626, 22.665], [2.829, 9.634, 22.616], [10.081, 8.207, 14.72], [1.75, 1.648, 18.341], [6.327, 4.622, 18.809], [8.651, 1.226, 15.608], [5.816, 7.133, 15.031], [9.715, 6.264, 18.99], [1.984, 2.014, 13.82], [6.619, 0.796, 18.788], [2.784, 4.381, 20.652], [2.834, 6.133, 22.606], [2.831, 2.636, 22.614], [9.45, 6.127, 21.139], [6.943, 6.632, 18.588], [1.31, 5.022, 16.862], [1.582, 9.503, 18.154], [9.446, 9.63, 21.143], [6.782, 0.873, 22.243], [6.795, 9.195, 18.509], [5.64, 6.126, 22.662], [4.201, 6.13, 21.134], [4.608, 6.093, 19.018], [0.062, 4.378, 20.854], [4.089, 2.758, 15.324], [8.096, 1.112, 17.627], [1.538, 4.38, 22.24], [4.196, 9.63, 21.141], [5.635, 9.626, 22.669], [2.784, 0.887, 20.659], [10.425, 7.718, 17.117], [8.894, 2.987, 14.582], [2.633, 10.576, 16.122], [8.393, 8.56, 14.624], [2.702, 7.653, 14.091], [5.458, 7.864, 18.618], [2.222, 6.556, 18.594], [4.951, 4.162, 17.246], [7.677, 5.904, 12.839], [6.723, 2.69, 15.777], [4.114, 8.639, 12.222], [5.423, 8.978, 14.429], [3.725, 2.085, 13.78], [7.448, 7.591, 13.474], [0.677, 4.404, 14.188], [9.408, 5.709, 12.771], [1.321, 0.348, 13.453], [0.266, 2.742, 14.698], [7.863, 4.174, 15.482], [-0.075, 0.968, 14.379], [4.624, 2.873, 12.522]]}, "run_times": ["melt and quench of 2 cells with the learned potential PET-MAD, 64 runs (165 atoms): 2,256 to 6,742 s each on 4 vCPUs (AMD EPYC, Intel Xeon).", "r²SCAN relaxation, 128 runs (165 atoms): 96 to 715 s each on 16 vCPUs (AMD EPYC, Intel Xeon).", "HSE06 single point, 4 runs (165 atoms): 383 to 537 s each on 16 vCPUs (AMD EPYC)."]}